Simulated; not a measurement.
{"material": "Cr₂N on 4H-SiC(000-1)", "family": "contacts to silicon carbide", "design": {"semiconductor": "4H-SiC", "face": "(000-1)", "contact": "Cr2N"}, "method": "Our DFT code. The contact is strained by up to 7% to fit the semiconductor's face, in up to eight orientations. For each, the learned potential PET-MAD searches where the two crystals end and how their outer atoms lie. Cells are ranked by its interface energy plus its energy for straining 1 nm of the contact. The lowest four, of those within 0.4 J/m² of the lowest, are relaxed in r²SCAN with PAW at 480 eV. Each alternates semiconductor and contact, with no vacuum and two interfaces, which are searched separately. Unless the face is polar, its barrier is the mean of the two. The electrostatic potential in the semiconductor's middle places the bulk's HSE06 band edges against r²SCAN's Fermi level, and the result is the mean over the cells. A cell's k-mesh is shifted to leave out the zone's centre and its other high-symmetry points, so that r²SCAN's narrow gap holds the Fermi level back less. VASP supplied the edges' small steps from the k-mesh to the true extrema, and the valence edge's rise by spin–orbit coupling.", "check_against_measurements": {"summary": "This method failed its comparison with measurements on such contacts. Against 8 published barriers of cleanly laid or reacted contacts on bare 6H-SiC, it was 0.39 eV off (root mean square), and 0.18 eV too high on average. Seven more, on oxygen-covered 3C-SiC, were 0.71 eV too low. Over all 15, the difference between two contacts was 0.51 eV off, which is worse than the 0.41 eV of predicting none, and had the right sign in only 12 of 23 pairs that differ by 0.2 eV or more. Most compounds, and interface energies, are unchecked. The calculated gaps are 0.11 to 0.14 eV under the measured ones in Hara's thesis (Kyoto University). So these values are this method's, and aren't known to be a real contact's.", "properties": {}}, "no_result": "1 of its 1 cells gave no result, as their electrons didn't reach self-consistency, their distances or energies were impossible, or their runs were lost.", "run_times": ["structure search with the learned potential PET-MAD, 2 runs (206 to 248 atoms): 1,419 to 1,549 s each on 16 vCPUs (AMD EPYC)."]}